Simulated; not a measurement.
{"formula": "ScNiRuAl", "space_group": "Pmmm", "property": "orbital make-up of the electronic states", "method": {"name": "r²SCAN, with Löwdin's projections of the states", "program": "our DFT code", "known_error": "In our tests on 61 crystals, our DFT code and VASP agreed within 0.05 eV on a centre and 1 point on a share nine times in ten, but another choice of orbitals often changes a share by 10 to 60% of itself, and typically moves a centre by 0.1 eV, or by 0.3 for an early metal's d and 0.7 for a metal's p."}, "notes": ["Our DFT code projects the states on free atoms' orbitals, made orthogonal by Löwdin's method, and our own script averages over energy, so counts and shares are approximate.", "A shell's centre is the mean energy of the middle 80% of its filled states, over all its element's atoms, and its marks are the means around their 10% and 90% points. Its count includes its share of the bonds, so a formally empty shell has one too.", "Energies are from the Fermi level, and states are counted down to −12 eV, or −17 for Sc 3d and Al 3p. A shell may have gaps between its marks, so its centre is a mean and needn't be a level. Weight in a distant band can pull a mark far out, and the centre too.", "Densities of states are of both spins, and are converged to about 5%, except beside narrow peaks and in dips. Those at the Fermi level are averaged over about 0.1 eV, so beside a steep edge they take in its tail.", "The rest of the states lies in shells that aren't named, such as most elements' outer s, or in no orbital, as between the atoms. Most metals' empty p shells aren't projected on, so their neighbours' counts and shares take in part of that weight.", "The d shell of Sc is wide enough to take in part of the neighbours' states, so its weight in the filled states and at the Fermi level can be too high."], "values": {"filled_shells": {"Sc 3d": {"electrons_per_atom": 1.9, "centre_eV": -2.62, "lower_mark_eV": -4.8, "upper_mark_eV": -0.8}, "Ni 3d": {"electrons_per_atom": 8.9, "centre_eV": -2.15, "lower_mark_eV": -3.3, "upper_mark_eV": -1.2}, "Ru 4d": {"electrons_per_atom": 7.6, "centre_eV": -2.36, "lower_mark_eV": -4.2, "upper_mark_eV": -1.1}, "Al 3p": {"electrons_per_atom": 2.3, "centre_eV": -3.33, "lower_mark_eV": -5.9, "upper_mark_eV": -0.9}}, "states_at_the_fermi_level_per_eV_per_atom": 0.2, "mean_states_per_eV_per_atom_in_ranges_from_the_fermi_level": {"−1.5 to 0 eV": 0.78, "−0.3 to 0 eV": 0.24, "0 to 0.3 eV": 0.22, "0 to 1.5 eV": 0.44}, "shares_at_the_fermi_level_percent": {"Sc 3d": 30, "Ni 3d": 17, "Al 3p": 17, "Ru 4d": 16, "the rest": 20}, "states_at_the_fermi_level_per_eV_per_atom_of_its_element": {"Sc 3d": 0.24, "Ni 3d": 0.14, "Ru 4d": 0.13, "Al 3p": 0.14}}, "structure": {"cell": {"a": 3.169, "b": 4.23, "c": 4.222}, "sites": [["Sc", "1a", 0, 0, 0], ["Ni", "1f", 0.5, 0.5, 0], ["Ru", "1d", 0.5, 0, 0.5], ["Al", "1g", 0, 0.5, 0.5]], "relaxed_in": "r²SCAN", "starting_structure": "a calculated one from the Alexandria database"}, "ground_state": {"method": "r²SCAN", "program": "our DFT code", "energy_above_hull_meV_per_atom": 8, "magnetic_order": "none"}, "notes_on_the_results": {"notes": ["Within 1.5 eV of the Fermi level the density of states, per eV and atom and averaged over about 0.1 eV, is highest (1.84) at the lower end of that range. Within 1.5 eV of the Fermi level it is lowest (0.18) at +0.05 eV."]}, "run_times": {"this_property": ["Our DFT code, r²SCAN single point with density of states (4 atoms, 891 k-points, 5,376-point k-mesh for the density of states): 28 s on 4 vCPUs (AMD EPYC)."]}}